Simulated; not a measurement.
{"formula": "Bi2O2Te0.375Se0.625", "space_group": "I4/mmm", "property": "random alloy", "of": {"alloy": "Bi2O2Te1-xSex", "x": 0.625}, "method": {"name": "r²SCAN on a special quasirandom cell of 120 atoms, at 0 K and without the entropy of mixing; the gap is HSE06's without spin–orbit coupling, self-consistent on one k-point, plus what a dense mesh adds in the end members, and with degenerate band edges averaged", "program": "The DFT code, and icet 4.0 for the arrangement", "known_error": "In our tests on 56 compounds of Tl, Pb or Bi, HSE06 without spin–orbit coupling missed the measured gap by 0.5 eV on average, and was usually too wide; in 15 alloys, mostly of tetrahedral semiconductors, its bowing was 0.2 eV off on average."}, "notes": ["Our list of phases has no other structure of this formula, so none was compared.", "Coordinates of k are in the reciprocal axes of the conventional cell."], "structure": {"cell": {"a": 3.938, "c": 12.534}, "sites": [["Bi", "4e", 0, 0, 0.3494], ["O", "4d", 0, 0.5, 0.25], [{"Te": 0.375, "Se": 0.625}, "2a", 0, 0, 0]], "relaxed_in": "r²SCAN", "starting_structure": "one between the relaxed Bi2O2Te and Bi2O2Se, both begun in the structure of Bi2O2Te, which is a calculated one from the Materials Project"}, "values": {"band_gap_eV": 0.85, "band_gap_with_spin_orbit_eV": null, "gap_type": "indirect", "valence_top_at": "near k = (0.52, 0, 0)", "conduction_bottom_at": "Γ", "gaps_to_the_conduction_edge_at_other_points_eV": {"zone-boundary point k = (0.5, 0.5, 0)": 1.14}, "bowing_at_this_x_eV": -0.19, "end_members_gaps_in_this_structure_eV": {"Bi2O2Te": 0.3, "Bi2O2Se": 1.09}, "mixing_energy_meV_per_atom": 6.1, "interaction_parameter_eV_per_shared_site": 0.13, "formation_energy_eV_per_atom": -1.007, "density_g_per_cm3": 9.35, "volume_Å3_per_atom": 19.44, "volume_above_vegards_law_percent": 1.0}, "ground_state": {"method": "r²SCAN", "program": "dft", "energy_above_hull_meV_per_atom": 6}, "notes_on_the_results": {"notes": ["The gap with spin–orbit coupling has no value, since an end member's gap in r²SCAN is too narrow for the coupling's change to be told. Taken as it stands, the coupling's change of −0.25 eV would give 0.60 eV.", "The structure is the supercell's average, in Bi2O2Te's symmetry, and the atoms lie up to 0.23 Å from its sites. A learned potential took the relaxation's first steps, and DFT finished it.", "The formation energy is relative to rhombohedral Bi, O₂ molecules, trigonal Se and trigonal Te."]}, "run_times": {"this_property": ["r²SCAN single point, 7 runs (5 atoms): from 3 s (147 k-points) to 9 s (192 k-points) on 4 vCPUs (AMD EPYC), summing to 42 s.", "r²SCAN relaxation, 4 runs (5 atoms): from 7 s (200 k-points, 5 steps) to 9 s (400 k-points, 3 steps) on 4 vCPUs (AMD EPYC), summing to 32 s.", "r²SCAN relaxation (120 atoms, 2×2×2 k-mesh, 14 steps): 7.2 min on 16 vCPUs (AMD EPYC).", "r²SCAN single point with band energies, 6 runs (5 atoms): from 5 s (24 k-points, bands at 6 k-points) to 9 s (243 k-points, bands at 129 k-points) on 4 vCPUs (AMD EPYC), summing to 40 s.", "r²SCAN single point with band energies (120 atoms, 1 k-point, bands at 11 k-points): 95 s on 16 vCPUs (AMD EPYC).", "r²SCAN+SOC single point with band energies, 3 runs (5 atoms): from 8 s (147 k-points, bands at 9 k-points) to 10 s (24 k-points, bands at 6 k-points) on 4 vCPUs (AMD EPYC), summing to 27 s.", "The learned potential PET-MAD, first guess at the structure, which DFT may not use (5 atoms): 16 s on 4 vCPUs (AMD EPYC).", "The learned potential PET-MAD, relaxations of the shaken end members, with the choice of their supercell (120 atoms): 65 s on 4 vCPUs (AMD EPYC).", "HSE06 single point with band energies, 4 runs (5 atoms, bands at 6 k-points): from 16 s (24 k-points) to 20 s (147 k-points) on 16 vCPUs (AMD EPYC), summing to 70 s.", "icet and the learned potential PET-MAD, search for a special quasirandom structure, and its relaxation to start DFT from (120 atoms): 71 s on 4 vCPUs (AMD EPYC).", "HSE06 single point with unfolded bands (120 atoms, 1 k-point, bands at 4 k-points): 64 min on 32 vCPUs (AMD EPYC).", "Together these used 37 vCPU-hours.", "Of these, the runs added for a random alloy's supercell (methods run: r²SCAN, a learned potential, HSE06, r²SCAN+SOC) used 37 vCPU-hours.", "A calculation may also rest on runs that weren't added for it.", "Its runs, timed or not, include those on its pure end members."]}}